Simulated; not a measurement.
{"formula": "LiIrPt2", "space_group": "Cmmm", "property": "Mössbauer parameters", "of": {"nucleus": "193Ir"}, "method": {"name": "r²SCAN", "program": "dft", "known_error": "These runs use's own PAW data, which differ from the ground state's."}, "notes": ["Spin–orbit coupling is left out, which can move the gradients at and beside Ir and Pt. In our tests it moved some heavy elements' by next to nothing, and Bi's in Bi₂Se₃ by over half."], "structure": {"cell": {"a": 5.433, "b": 7.651, "c": 2.703}, "sites": [["Li", "2a", 0, 0, 0], ["Ir", "2b", 0.5, 0, 0], ["Pt", "4f", 0.25, 0.25, 0.5]], "relaxed_in": "r²SCAN", "starting_structure": "a calculated one from the Alexandria database"}, "values": {"sites": {"Ir": {"isomer_shift_mm_per_s": 0.15, "quadrupole_splitting_mm_per_s": 0.86, "Vzz_1e21_V_per_m2": 5.43, "asymmetry": 0.44, "Vzz_axis": "along c (towards a neighbouring Ir)"}}}, "ground_state": {"method": "r²SCAN", "program": "dft", "energy_above_hull_meV_per_atom": 0, "magnetic_order": "none"}, "notes_on_the_results": {"notes": ["The parameters are for atoms at rest. Velocities are for the γ ray of 73 keV. The splitting has the sign of eQVzz, for the ground level's tabulated quadrupole moment Q of +751 mb (Stone, IAEA, INDC(NDS)-0833, 2021).", "By Löwdin's projections in the DFT code, Ir's d orbitals hold 7.98 electrons, and dxy + dx²−y² − (dxz + dyz)/2 − dz² is +0.24, with z along the axis of Vzz. These counts move charge from anions to cations, so they compare only between sites with like neighbours, and to about 0.03 electron. A positive imbalance makes Vzz more positive, but uneven p orbitals, which aren't counted, often outweigh it.", "The isomer shift is against Ir metal, from the density at the nucleus by a straight line that is fitted to the measured shifts of 7 sites. So few sites make the known error itself unsure, and five of them are complex ions, which we calculated in salts of our own choice."]}, "run_times": {"this_property": ["r²SCAN single point with electric field gradients (4 atoms, 18,522 k-points): 5.6 min on 4 vCPUs (Intel Xeon).", "r²SCAN single point with electric field gradients on a coarser k-mesh as a check (4 atoms, 6,750 k-points): 84 s on 4 vCPUs (Intel Xeon).", "r²SCAN single point (4 atoms, 3,456 k-points): 14 s on 4 vCPUs (AMD EPYC).", "Together these used 29 vCPU-minutes."]}}